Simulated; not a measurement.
{"material": "Eu on InAlP₂(110)", "family": "semiconductors under one contact", "design": {"semiconductor": "InAlP2", "face": "(110)", "contact": "Eu"}, "name": "Eu on InAlP₂(110)", "semiconductor": "InAlP2", "semiconductor_face": "(110)", "contact": "Eu", "contact_structure": "bcc", "contact_space_group": "Im-3m", "spin": "parallel moments", "terminating_element": null, "segregated_element": null, "method": "Periodic cells of alternating semiconductor and contact, each with two interfaces and its own orientation of the contact, which takes the strain. The learned potential PET-MAD chose each cell's endings and arrangement. Our DFT code then relaxed all but the semiconductor's middle in r²SCAN (PAW, 480 eV). A barrier joins r²SCAN's Fermi level to the bulk's HSE06 band edges through the electrostatic potential in that middle, with spin–orbit coupling in the valence edge. It and the interface energy are means of the cell's two interfaces. The interface energy is against the bulk semiconductor and the strained contact, whose strain energy is the learned potential's, at the chemical potentials given, which are in the middle of any range that is left free, and against the pure element for any added atoms. That with no reservoir has each cell at the potentials that favour it least, of those that the two crystals allow with the difference between the two mixed elements held as given. A relaxation has settled once its forces are under 0.12 eV/Å and the next step promises under 0.03 eV, or once they are under 0.35 eV/Å and two steps have gained under 0.03 eV.", "check_against_measurements": {"summary": "The calculated electron barriers were compared with 84 published values, for cleanly laid metals and a few silicides on 16 semiconductors, and their difference between two semiconductors under one contact was 0.42 eV off (root mean square), or 0.38 eV without two partly finished cases. Diamond, SiC, GaN and ZnO were then set aside, as their barriers had been 0.6 to 1.2 eV off in separate checks of changing the contact, and on the other eleven it was 0.30 eV off, against 0.58 eV for predicting none, with barriers that were 0.16 eV too low on average, and nearly 0.4 eV on ZnS, ZnTe and CdTe. The difference between two contacts on one III–V crystal was worse than predicting none, and so was that between two nitrides or other such compounds on Si or Ge. On Ge, counting a later comparison, six of the seven contacts that were calculated under 0.35 eV measure 0.49 to 0.60. The ordered alloys, InAs, GaSb, AlSb, AlP, BP, BAs, BeTe, CdSe, the polar faces of CdS, compound contacts on any of these but Si and Ge, hole barriers, interface energies and the effect of changing the face are unchecked.", "properties": {"electron barrier": {"bar": "missed, with an error in a change of 0.42 eV, against a bar of 0.40 and 1.50 for predicting no change, once two partly finished cases are counted", "least_change_taken_as_resolved": "0.45 eV"}}, "failed": {"a barrier's change between two contacts on one III–V crystal": "an error in a change of 0.22 eV, against a bar of 0.40 and 0.17 for predicting no change", "a barrier's change between two nitrides or other such compounds on Si or Ge": "an error in a change of 0.36 eV, against a bar of 0.40 and 0.26 for predicting no change"}}, "notes": ["every interface is clean and at 0 K; the search lets the outer 3 to 4 Å of each crystal mix, which for a reactive metal can take up most or all of the contact, as that may be only 11 Å thick", "the search is short and can miss the lowest arrangement, and the barriers have no image lowering or band bending", "the k-mesh is shifted to leave out the zone's centre, so states at a band's very edge aren't sampled; a negative barrier means that the Fermi level lies in the band, and its size is rough", "VASP supplied the band edges' small steps from the k-mesh to the true extrema, and the spin–orbit shift", "the learned potential was given Sr in place of Eu", "the two mixed elements' chemical potentials differ as the energies of formation of InP and AlP do, or as nearly as the contact allows", "the learned potential has no spin; in r²SCAN the moments were set parallel and no other order was tried, though the real crystal may be antiferromagnetic or nonmagnetic", "InAlP₂ is an ordered crystal, which stands for the alloy with equal parts"], "caution": "Some of these results are doubtful; see the notes after them.", "electron_barrier_eV": 0.74, "hole_barrier_eV": 1.49, "hse06_band_gap_eV": 2.23, "interface_energy_J_per_m2": -2.08, "interface_energy_with_no_reservoir_J_per_m2": -1.94, "values_are": "means over the cells", "cells_without_a_result": 0, "barrier_standard_error_eV": 0.09, "barrier_standard_error_is": "from the difference between a cell's two interfaces", "chemical_potentials_against_the_elements_eV": {"In": -0.36, "Al": -1.1, "P": -0.36, "Eu": 0.0}, "cells": [{"contact_face": "(100)", "contact_strains_percent": [0.9, -4.6], "area_angstrom2": 114.2, "formula": "Al30Eu36In31P68", "electron_barrier_eV": 0.74, "hole_barrier_eV": 1.5, "interface_energy_J_per_m2": -2.24, "depth_of_the_deepest_atom_whose_bonding_differs_from_the_bulks_angstrom": 3.8, "k_mesh": [4, 2, 1], "largest_force_eV_per_angstrom": 0.114, "relaxation_settled": false, "thickest_mixed_layer_angstrom": 7.5, "contact_atoms": 36, "contact_atoms_over_3.6_angstrom_from_the_semiconductors": 2, "structure_from_the_learned_potential": {"lattice_angstrom": [[-8.024, 5.692, 0.0], [-4.012, -11.384, 0.0], [-2.857, -0.632, 40.537]], "species": ["P", "In", "P", "Eu", "P", "Eu", "Eu", "Eu", "Eu", "Eu", "P", "P", "Eu", "Eu", "P", "Eu", "P", "Eu", "In", "Eu", "Eu", "In", "P", "Al", "P", "P", "P", "Al", "P", "Al", "Al", "Al", "P", "In", "In", "In", "In", "P", "In", "P", "P", "P", "Al", "P", "Al", "P", "Al", "P", "Al", "P", "Al", "P", "In", "In", "In", "In", "In", "P", "P", "P", "P", "P", "Al", "P", "Al", "P", "Al", "P", "Al", "P", "Al", "P", "In", "In", "In", "In", "In", "P", "P", "P", "P", "P", "Al", "P", "Al", "P", "Al", "P", "Al", "P", "Al", "P", "In", "In", "In", "In", "In", "P", "P", "P", "P", "P", "Al", "P", "Al", "P", "Al", "P", "Al", "P", "Al", "P", "P", "P", "P", "P", "P", "In", "In", "In", "In", "In", "Al", "Al", "Al", "Al", "P", "Al", "P", "P", "P", "Eu", "In", "P", "Eu", "Eu", "P", "Eu", "P", "Eu", "Eu", "Eu", "P", "P", "Eu", "Eu", "Eu", "In", "Eu", "P", "Eu", "In", "Eu", "Eu", "Eu", "Eu", "Eu", "Eu", "P", "Eu", "Eu", "Eu", "Eu", "Eu", "Eu"], "cartesian_positions_angstrom": [[-8.173, -5.74, -17.55], [-2.11, 1.488, -16.953], [-9.794, -5.169, -16.055], [-5.655, -0.228, -16.1], [-2.579, -0.951, -16.128], [-10.366, -1.924, -15.594], [-7.784, 3.904, -15.324], [-3.439, -3.522, -15.278], [-7.915, -7.617, -15.064], [-7.188, -4.203, -14.96], [-5.035, -8.7, -14.794], [-5.749, 1.755, -14.063], [-2.723, 0.479, -13.367], [-10.59, -4.613, -13.135], [-7.839, -5.912, -12.595], [-8.296, 1.272, -12.573], [-8.292, 4.47, -12.207], [-5.311, -7.356, -12.063], [-2.842, -2.417, -11.843], [-6.183, -1.824, -11.816], [-5.498, 3.369, -11.496], [-9.896, -1.615, -11.612], [-2.107, 1.51, -10.308], [-7.895, -5.271, -10.275], [-10.065, -4.124, -10.231], [-5.722, -4.295, -10.212], [-6.12, 0.894, -10.137], [-0.138, 0.106, -10.182], [-1.903, -4.114, -9.941], [-3.855, -0.146, -10.016], [-3.665, -5.64, -9.884], [-8.258, -0.145, -9.729], [-8.077, -6.908, -8.264], [-6.028, 2.734, -8.105], [-6.097, -8.528, -8.097], [-5.905, -2.931, -8.064], [-10.104, -2.894, -8.011], [-7.932, 4.501, -8.117], [-1.915, -2.7, -7.89], [-4.038, -7.004, -7.978], [-3.974, -1.279, -7.948], [-8.02, -1.473, -7.852], [-8.024, -5.692, -6.018], [-6.018, 1.294, -6.018], [-8.024, 0.0, -6.018], [-10.03, -4.398, -6.018], [-4.012, -5.692, -6.018], [-2.006, 1.294, -6.018], [-4.012, 0.0, -6.018], [-6.018, -4.398, -6.018], [-12.035, -5.692, -6.018], [-2.006, -4.398, -6.018], [-6.018, 2.846, -4.012], [-10.03, -2.846, -4.012], [-6.018, -8.538, -4.012], [-6.018, -2.846, -4.012], [-2.006, -2.846, -4.012], [-8.024, -6.986, -4.012], [-8.024, -1.294, -4.012], [-4.012, -6.986, -4.012], [-4.012, -1.294, -4.012], [-8.024, 4.398, -4.012], [-8.024, -5.692, -2.006], [-6.018, 1.294, -2.006], [-8.024, 0.0, -2.006], [-10.03, -4.398, -2.006], [-4.012, -5.692, -2.006], [-2.006, 1.294, -2.006], [-4.012, 0.0, -2.006], [-6.018, -4.398, -2.006], [-12.035, -5.692, -2.006], [-2.006, -4.398, -2.006], [-6.018, 2.846, 0.0], [-10.03, -2.846, 0.0], [-6.018, -8.538, 0.0], [-6.018, -2.846, 0.0], [-2.006, -2.846, 0.0], [-8.024, -6.986, 0.0], [-8.024, -1.294, 0.0], [-4.012, -6.986, 0.0], [-4.012, -1.294, 0.0], [-8.024, 4.398, 0.0], [-8.024, -5.692, 2.006], [-6.018, 1.294, 2.006], [-8.024, 0.0, 2.006], [-10.03, -4.398, 2.006], [-4.012, -5.692, 2.006], [-2.006, 1.294, 2.006], [-4.012, 0.0, 2.006], [-6.018, -4.398, 2.006], [-12.035, -5.692, 2.006], [-2.006, -4.398, 2.006], [-6.018, 2.846, 4.012], [-10.03, -2.846, 4.012], [-6.018, -8.538, 4.012], [-6.018, -2.846, 4.012], [-2.006, -2.846, 4.012], [-8.024, -6.986, 4.012], [-8.024, -1.294, 4.012], [-4.012, -6.986, 4.012], [-4.012, -1.294, 4.012], [-8.024, 4.398, 4.012], [-8.024, -5.692, 6.018], [-6.018, 1.294, 6.018], [-8.024, 0.0, 6.018], [-10.03, -4.398, 6.018], [-4.012, -5.692, 6.018], [-2.006, 1.294, 6.018], [-4.012, 0.0, 6.018], [-6.018, -4.398, 6.018], [-12.035, -5.692, 6.018], [-2.006, -4.398, 6.018], [-8.124, -1.26, 7.975], [-7.997, 4.284, 7.998], [-3.981, -6.935, 8.084], [-8.028, -6.943, 8.094], [-4.017, -1.28, 8.106], [-6.094, -2.773, 8.003], [-5.921, -8.52, 7.966], [-5.956, 2.775, 8.049], [-2.108, -2.944, 8.084], [-10.053, -2.99, 8.176], [-11.41, -5.295, 9.413], [-8.618, -5.084, 9.662], [-7.991, 0.083, 9.938], [-4.321, -5.666, 10.104], [-1.618, 1.298, 9.975], [-3.766, 0.04, 10.132], [-6.394, -4.177, 10.129], [-5.921, 1.388, 10.209], [-2.18, -4.38, 10.272], [-7.603, -8.119, 11.035], [-8.239, -2.232, 11.317], [-10.009, -6.059, 11.412], [-8.641, 3.673, 11.337], [-3.711, -9.291, 12.182], [-4.864, -6.494, 12.286], [-4.448, -3.151, 12.38], [-3.284, -0.457, 12.399], [-7.612, -4.902, 12.967], [-9.838, -0.154, 13.049], [-6.092, 0.445, 13.149], [-7.383, -2.103, 13.884], [-8.484, 2.401, 14.058], [-1.98, -0.769, 15.052], [-5.178, -6.794, 15.204], [-6.06, 4.194, 14.647], [-2.731, -4.254, 15.884], [-9.649, -3.305, 15.892], [-7.804, -5.638, 15.984], [-5.825, -2.727, 16.239], [-7.929, 2.165, 16.677], [-4.84, -8.545, 18.833], [-6.9, 5.044, 18.528], [-4.971, 1.315, 18.256], [-2.721, -2.514, 18.808], [-9.087, -0.557, 18.642], [-7.306, -5.047, 18.888], [-9.949, -3.456, 18.865], [-8.198, -7.474, 22.392], [-1.908, 0.226, 21.87], [-7.752, 2.28, 21.679], [-5.835, -1.638, 21.446], [-3.995, -5.454, 21.863], [-10.072, -3.691, 21.809]]}, "structure_relaxed_in_r2scan": {"lattice_angstrom": [[-8.024, 5.692, 0.0], [-4.012, -11.384, 0.0], [-2.91, -0.415, 38.671]], "species": ["P", "In", "P", "Eu", "P", "Eu", "Eu", "Eu", "Eu", "Eu", "P", "P", "Eu", "Eu", "P", "Eu", "P", "Eu", "In", "Eu", "Eu", "In", "P", "Al", "P", "P", "P", "Al", "P", "Al", "Al", "Al", "P", "In", "In", "In", "In", "P", "In", "P", "P", "P", "Al", "P", "Al", "P", "Al", "P", "Al", "P", "Al", "P", "In", "In", "In", "In", "In", "P", "P", "P", "P", "P", "Al", "P", "Al", "P", "Al", "P", "Al", "P", "Al", "P", "In", "In", "In", "In", "In", "P", "P", "P", "P", "P", "Al", "P", "Al", "P", "Al", "P", "Al", "P", "Al", "P", "In", "In", "In", "In", "In", "P", "P", "P", "P", "P", "Al", "P", "Al", "P", "Al", "P", "Al", "P", "Al", "P", "P", "P", "P", "P", "P", "In", "In", "In", "In", "In", "Al", "Al", "Al", "Al", "P", "Al", "P", "P", "P", "Eu", "In", "P", "Eu", "Eu", "P", "Eu", "P", "Eu", "Eu", "Eu", "P", "P", "Eu", "Eu", "Eu", "In", "Eu", "P", "Eu", "In", "Eu", "Eu", "Eu", "Eu", "Eu", "Eu", "P", "Eu", "Eu", "Eu", "Eu", "Eu", "Eu"], "cartesian_positions_angstrom": [[-8.163, -6.096, -17.418], [-2.184, 1.254, -16.866], [-9.243, -4.989, -15.666], [-5.611, -0.334, -15.831], [-2.682, -1.099, -15.707], [-10.237, -2.035, -15.192], [-7.892, 3.816, -15.167], [-3.687, -3.637, -14.997], [-7.99, -7.684, -14.874], [-7.173, -3.963, -13.684], [-5.017, -8.822, -14.66], [-5.786, 1.618, -13.817], [-2.698, 0.519, -13.243], [-10.636, -4.799, -13.074], [-7.915, -6.36, -12.357], [-8.559, 1.138, -12.726], [-8.4, 4.436, -12.187], [-5.269, -7.499, -12.022], [-2.913, -2.409, -11.818], [-6.011, -1.281, -11.936], [-5.832, 3.255, -11.424], [-9.731, -1.821, -11.748], [-2.059, 1.485, -10.256], [-7.921, -5.414, -10.193], [-10.061, -4.206, -10.219], [-5.85, -4.187, -10.404], [-6.09, 0.888, -9.974], [-0.134, 0.072, -10.149], [-1.92, -4.146, -9.999], [-3.826, -0.118, -9.948], [-3.763, -5.581, -9.993], [-8.259, -0.17, -9.801], [-8.05, -6.904, -8.174], [-6.001, 2.768, -8.063], [-6.064, -8.513, -8.084], [-5.959, -2.932, -8.134], [-10.129, -2.888, -8.032], [-7.942, 4.477, -8.098], [-1.92, -2.746, -7.929], [-4.04, -6.943, -8.029], [-3.98, -1.321, -7.931], [-8.058, -1.451, -7.87], [-8.024, -5.692, -6.018], [-6.018, 1.294, -6.018], [-8.024, 0.0, -6.018], [-10.03, -4.398, -6.018], [-4.012, -5.692, -6.018], [-2.006, 1.294, -6.018], [-4.012, 0.0, -6.018], [-6.018, -4.398, -6.018], [-12.035, -5.692, -6.018], [-2.006, -4.398, -6.018], [-6.018, 2.846, -4.012], [-10.03, -2.846, -4.012], [-6.018, -8.538, -4.012], [-6.018, -2.846, -4.012], [-2.006, -2.846, -4.012], [-8.024, -6.986, -4.012], [-8.024, -1.294, -4.012], [-4.012, -6.986, -4.012], [-4.012, -1.294, -4.012], [-8.024, 4.398, -4.012], [-8.024, -5.692, -2.006], [-6.018, 1.294, -2.006], [-8.024, 0.0, -2.006], [-10.03, -4.398, -2.006], [-4.012, -5.692, -2.006], [-2.006, 1.294, -2.006], [-4.012, 0.0, -2.006], [-6.018, -4.398, -2.006], [-12.035, -5.692, -2.006], [-2.006, -4.398, -2.006], [-6.018, 2.846, 0.0], [-10.03, -2.846, 0.0], [-6.018, -8.538, 0.0], [-6.018, -2.846, 0.0], [-2.006, -2.846, 0.0], [-8.024, -6.986, 0.0], [-8.024, -1.294, 0.0], [-4.012, -6.986, 0.0], [-4.012, -1.294, 0.0], [-8.024, 4.398, 0.0], [-8.024, -5.692, 2.006], [-6.018, 1.294, 2.006], [-8.024, 0.0, 2.006], [-10.03, -4.398, 2.006], [-4.012, -5.692, 2.006], [-2.006, 1.294, 2.006], [-4.012, 0.0, 2.006], [-6.018, -4.398, 2.006], [-12.035, -5.692, 2.006], [-2.006, -4.398, 2.006], [-6.018, 2.846, 4.012], [-10.03, -2.846, 4.012], [-6.018, -8.538, 4.012], [-6.018, -2.846, 4.012], [-2.006, -2.846, 4.012], [-8.024, -6.986, 4.012], [-8.024, -1.294, 4.012], [-4.012, -6.986, 4.012], [-4.012, -1.294, 4.012], [-8.024, 4.398, 4.012], [-8.024, -5.692, 6.018], [-6.018, 1.294, 6.018], [-8.024, 0.0, 6.018], [-10.03, -4.398, 6.018], [-4.012, -5.692, 6.018], [-2.006, 1.294, 6.018], [-4.012, 0.0, 6.018], [-6.018, -4.398, 6.018], [-12.035, -5.692, 6.018], [-2.006, -4.398, 6.018], [-8.138, -1.256, 7.978], [-8.015, 4.301, 8.006], [-3.965, -6.948, 8.065], [-8.026, -6.941, 8.095], [-4.016, -1.272, 8.082], [-6.103, -2.758, 8.021], [-5.926, -8.526, 8.02], [-5.963, 2.785, 8.066], [-2.108, -2.944, 8.113], [-10.054, -3.052, 8.255], [-11.571, -5.274, 9.452], [-8.546, -5.076, 9.648], [-8.039, 0.056, 9.978], [-4.251, -5.674, 10.068], [-1.741, 1.318, 10.072], [-3.793, -0.02, 10.137], [-6.33, -4.202, 10.136], [-5.952, 1.336, 10.22], [-2.147, -4.392, 10.294], [-7.77, -8.138, 11.0], [-8.266, -2.248, 11.352], [-10.031, -6.006, 11.344], [-8.507, 3.529, 11.292], [-3.528, -9.12, 11.899], [-4.748, -6.476, 12.245], [-4.556, -3.323, 12.334], [-3.244, -0.779, 12.302], [-7.6, -4.96, 12.831], [-9.745, 0.001, 13.253], [-5.918, 0.376, 13.081], [-7.248, -2.148, 13.784], [-8.084, 2.358, 13.899], [-2.034, -1.334, 14.861], [-5.46, -7.159, 14.928], [-5.935, 4.197, 14.512], [-3.167, -5.133, 16.328], [-9.543, -3.186, 15.616], [-7.783, -5.56, 15.71], [-5.881, -3.039, 16.122], [-8.029, 2.102, 16.618], [-4.264, -8.021, 18.505], [-7.071, 5.319, 18.24], [-4.805, 1.205, 18.08], [-2.801, -2.602, 18.438], [-8.974, -0.605, 18.481], [-7.335, -5.353, 18.505], [-9.536, -3.441, 18.536], [-8.17, -7.347, 21.633], [-1.809, 0.317, 20.682], [-7.819, 2.209, 20.276], [-6.072, -1.964, 20.202], [-3.914, -5.239, 21.114], [-10.18, -3.742, 21.306]]}}, {"contact_face": "(110)", "contact_strains_percent": [4.5, 4.2], "area_angstrom2": 91.3, "formula": "Al24Eu31In26P54", "electron_barrier_eV": 0.63, "hole_barrier_eV": 1.6, "interface_energy_J_per_m2": -1.96, "rough_electron_barriers_at_the_semiconductors_upper_and_lower_faces_from_the_field_in_its_middle_eV": [0.76, 0.49], "k_mesh": [4, 2, 1], "largest_force_eV_per_angstrom": 0.084, "relaxation_settled": true, "thickest_mixed_layer_angstrom": 5.4, "contact_atoms": 31, "contact_atoms_over_3.6_angstrom_from_the_semiconductors": 4, "structure_from_the_learned_potential": {"lattice_angstrom": [[8.024, 0.0, 0.0], [0.0, 11.384, 0.0], [-1.4, 4.215, 41.535]], "species": ["P", "P", "In", "In", "In", "P", "Eu", "Eu", "Eu", "Eu", "P", "Eu", "P", "P", "Eu", "Eu", "P", "P", "P", "Al", "Al", "Al", "Al", "In", "P", "In", "In", "In", "P", "P", "P", "Al", "P", "Al", "P", "Al", "P", "Al", "P", "In", "In", "In", "In", "P", "P", "P", "P", "Al", "P", "Al", "P", "Al", "P", "Al", "P", "In", "In", "In", "In", "P", "P", "P", "P", "Al", "P", "Al", "P", "Al", "P", "Al", "P", "In", "In", "In", "In", "P", "P", "P", "P", "Al", "P", "Al", "P", "Al", "P", "Al", "P", "P", "P", "P", "P", "In", "In", "In", "In", "Al", "Al", "Al", "P", "P", "P", "Al", "Eu", "In", "P", "P", "P", "In", "P", "Eu", "Eu", "Eu", "Eu", "Eu", "P", "In", "P", "Eu", "Eu", "Eu", "Eu", "Eu", "Eu", "Eu", "Eu", "Eu", "Eu", "Eu", "Eu", "Eu", "Eu", "Eu", "Eu", "Eu", "Eu"], "cartesian_positions_angstrom": [[2.801, 2.576, -15.363], [0.594, 9.655, -15.664], [7.988, 2.827, -14.922], [3.71, 9.047, -14.827], [6.19, 5.291, -13.853], [7.877, 5.384, -15.944], [2.423, 5.429, -14.25], [5.179, 1.916, -13.452], [1.674, 11.666, -13.343], [6.837, 8.691, -13.204], [4.506, 10.625, -12.617], [0.12, 3.68, -11.132], [0.864, 9.655, -11.432], [1.993, 5.889, -11.364], [3.616, 8.37, -11.006], [4.57, 4.541, -10.858], [6.242, 6.986, -10.381], [2.109, 1.525, -10.324], [6.135, 1.504, -10.326], [0.454, 7.579, -10.464], [4.116, 0.173, -10.302], [0.196, 11.366, -9.972], [1.958, 5.79, -8.995], [6.017, 8.411, -8.19], [3.993, 10.082, -8.243], [1.884, 8.521, -8.061], [2.054, 2.698, -8.041], [6.052, 2.822, -8.075], [0.144, 4.431, -8.053], [3.906, 4.486, -8.024], [7.948, 10.13, -7.958], [0.0, 0.0, -6.018], [6.018, 6.986, -6.018], [0.0, 5.692, -6.018], [6.018, 1.294, -6.018], [4.012, 0.0, -6.018], [2.006, 6.986, -6.018], [4.012, 5.692, -6.018], [2.006, 1.294, -6.018], [6.018, 8.538, -4.012], [6.018, 2.846, -4.012], [2.006, 8.538, -4.012], [2.006, 2.846, -4.012], [0.0, 10.09, -4.012], [0.0, 4.398, -4.012], [4.012, 10.09, -4.012], [4.012, 4.398, -4.012], [0.0, 0.0, -2.006], [6.018, 6.986, -2.006], [0.0, 5.692, -2.006], [6.018, 1.294, -2.006], [4.012, 0.0, -2.006], [2.006, 6.986, -2.006], [4.012, 5.692, -2.006], [2.006, 1.294, -2.006], [6.018, 8.538, 0.0], [6.018, 2.846, 0.0], [2.006, 8.538, 0.0], [2.006, 2.846, 0.0], [0.0, 10.09, 0.0], [0.0, 4.398, 0.0], [4.012, 10.09, 0.0], [4.012, 4.398, 0.0], [0.0, 0.0, 2.006], [6.018, 6.986, 2.006], [0.0, 5.692, 2.006], [6.018, 1.294, 2.006], [4.012, 0.0, 2.006], [2.006, 6.986, 2.006], [4.012, 5.692, 2.006], [2.006, 1.294, 2.006], [6.018, 8.538, 4.012], [6.018, 2.846, 4.012], [2.006, 8.538, 4.012], [2.006, 2.846, 4.012], [0.0, 10.09, 4.012], [0.0, 4.398, 4.012], [4.012, 10.09, 4.012], [4.012, 4.398, 4.012], [0.0, 0.0, 6.018], [6.018, 6.986, 6.018], [0.0, 5.692, 6.018], [6.018, 1.294, 6.018], [4.012, 0.0, 6.018], [2.006, 6.986, 6.018], [4.012, 5.692, 6.018], [2.006, 1.294, 6.018], [7.946, 4.377, 7.909], [3.897, 4.308, 7.942], [0.05, 10.094, 8.063], [4.039, 10.13, 8.165], [5.949, 2.822, 8.059], [5.968, 8.493, 8.042], [1.842, 2.765, 8.06], [2.079, 8.5, 8.066], [0.5, 0.588, 9.514], [-0.048, 5.619, 9.891], [3.894, 5.65, 9.884], [6.225, 1.293, 10.144], [5.93, 6.918, 10.109], [1.924, 7.032, 10.158], [4.43, 11.058, 10.42], [7.758, 8.973, 11.106], [1.97, 2.734, 10.921], [2.059, 11.387, 11.343], [0.073, 4.228, 11.819], [3.792, 4.3, 11.85], [5.918, 2.946, 12.164], [5.37, 10.213, 12.48], [3.014, 8.458, 12.706], [6.075, 6.101, 13.07], [3.727, 1.07, 13.78], [7.788, 12.041, 13.154], [1.863, 5.136, 14.052], [0.343, 7.844, 14.295], [6.237, 2.821, 15.292], [4.262, 6.965, 15.324], [0.666, 1.834, 17.332], [4.684, 0.989, 17.764], [3.772, 4.741, 17.279], [2.152, 8.692, 16.61], [7.091, 6.09, 16.669], [6.023, 9.397, 15.265], [2.853, 2.573, 21.118], [6.8, 2.529, 21.103], [5.096, 6.259, 20.97], [3.038, 9.947, 20.903], [1.1, 6.092, 20.228], [7.164, 9.844, 19.84], [5.12, 4.234, 24.804], [9.081, 4.376, 24.377], [7.936, 7.961, 23.626], [4.761, 0.452, 24.633], [3.796, 8.075, 24.65], [0.579, 0.419, 24.204]]}, "structure_relaxed_in_r2scan": {"lattice_angstrom": [[8.024, 0.0, 0.0], [0.0, 11.384, 0.0], [-0.246, 4.747, 39.336]], "species": ["P", "P", "In", "In", "In", "P", "Eu", "Eu", "Eu", "Eu", "P", "Eu", "P", "P", "Eu", "Eu", "P", "P", "P", "Al", "Al", "Al", "Al", "In", "P", "In", "In", "In", "P", "P", "P", "Al", "P", "Al", "P", "Al", "P", "Al", "P", "In", "In", "In", "In", "P", "P", "P", "P", "Al", "P", "Al", "P", "Al", "P", "Al", "P", "In", "In", "In", "In", "P", "P", "P", "P", "Al", "P", "Al", "P", "Al", "P", "Al", "P", "In", "In", "In", "In", "P", "P", "P", "P", "Al", "P", "Al", "P", "Al", "P", "Al", "P", "P", "P", "P", "P", "In", "In", "In", "In", "Al", "Al", "Al", "P", "P", "P", "Al", "Eu", "In", "P", "P", "P", "In", "P", "Eu", "Eu", "Eu", "Eu", "Eu", "P", "In", "P", "Eu", "Eu", "Eu", "Eu", "Eu", "Eu", "Eu", "Eu", "Eu", "Eu", "Eu", "Eu", "Eu", "Eu", "Eu", "Eu", "Eu", "Eu"], "cartesian_positions_angstrom": [[2.957, 2.193, -15.086], [-1.126, 9.265, -16.18], [7.987, 2.668, -14.62], [2.97, 8.848, -14.388], [6.499, 5.206, -13.745], [7.814, 4.958, -16.255], [2.392, 5.094, -14.205], [5.276, 1.996, -13.106], [1.856, 11.866, -12.949], [6.584, 8.7, -13.212], [4.453, 10.627, -12.521], [0.141, 3.693, -11.037], [0.758, 9.656, -11.574], [1.978, 5.905, -11.403], [3.482, 8.442, -10.913], [4.593, 4.741, -10.856], [6.128, 7.148, -10.418], [2.096, 1.515, -10.217], [6.198, 1.483, -10.242], [0.37, 7.547, -10.649], [4.157, 0.202, -10.243], [0.165, 11.346, -9.986], [2.044, 5.881, -9.06], [5.972, 8.449, -8.186], [3.959, 10.106, -8.215], [1.856, 8.503, -8.083], [2.084, 2.778, -7.998], [6.084, 2.856, -8.056], [0.181, 4.514, -8.088], [3.995, 4.47, -8.031], [7.937, 10.12, -7.967], [0.0, 0.0, -6.018], [6.018, 6.986, -6.018], [0.0, 5.692, -6.018], [6.018, 1.294, -6.018], [4.012, 0.0, -6.018], [2.006, 6.986, -6.018], [4.012, 5.692, -6.018], [2.006, 1.294, -6.018], [6.018, 8.538, -4.012], [6.018, 2.846, -4.012], [2.006, 8.538, -4.012], [2.006, 2.846, -4.012], [0.0, 10.09, -4.012], [0.0, 4.398, -4.012], [4.012, 10.09, -4.012], [4.012, 4.398, -4.012], [0.0, 0.0, -2.006], [6.018, 6.986, -2.006], [0.0, 5.692, -2.006], [6.018, 1.294, -2.006], [4.012, 0.0, -2.006], [2.006, 6.986, -2.006], [4.012, 5.692, -2.006], [2.006, 1.294, -2.006], [6.018, 8.538, 0.0], [6.018, 2.846, 0.0], [2.006, 8.538, 0.0], [2.006, 2.846, 0.0], [0.0, 10.09, 0.0], [0.0, 4.398, 0.0], [4.012, 10.09, 0.0], [4.012, 4.398, 0.0], [0.0, 0.0, 2.006], [6.018, 6.986, 2.006], [0.0, 5.692, 2.006], [6.018, 1.294, 2.006], [4.012, 0.0, 2.006], [2.006, 6.986, 2.006], [4.012, 5.692, 2.006], [2.006, 1.294, 2.006], [6.018, 8.538, 4.012], [6.018, 2.846, 4.012], [2.006, 8.538, 4.012], [2.006, 2.846, 4.012], [0.0, 10.09, 4.012], [0.0, 4.398, 4.012], [4.012, 10.09, 4.012], [4.012, 4.398, 4.012], [0.0, 0.0, 6.018], [6.018, 6.986, 6.018], [0.0, 5.692, 6.018], [6.018, 1.294, 6.018], [4.012, 0.0, 6.018], [2.006, 6.986, 6.018], [4.012, 5.692, 6.018], [2.006, 1.294, 6.018], [7.941, 4.372, 7.907], [3.864, 4.335, 7.965], [0.028, 10.035, 8.045], [4.013, 10.146, 8.158], [5.914, 2.854, 8.051], [5.937, 8.498, 8.053], [1.832, 2.721, 8.116], [2.081, 8.482, 8.101], [0.354, 0.483, 9.552], [-0.056, 5.65, 9.87], [3.858, 5.565, 9.995], [6.142, 1.269, 10.04], [5.885, 6.894, 10.106], [1.924, 7.035, 10.214], [4.34, 11.08, 10.432], [7.632, 8.926, 11.139], [1.956, 2.699, 10.96], [1.94, 11.361, 11.35], [0.087, 4.283, 11.759], [3.868, 4.12, 11.956], [6.155, 2.727, 12.155], [5.296, 10.262, 12.474], [2.903, 8.591, 12.681], [5.951, 5.988, 12.938], [3.748, 1.248, 13.663], [7.902, 11.515, 13.555], [1.779, 5.246, 13.902], [0.17, 7.984, 14.056], [6.578, 2.86, 15.107], [4.116, 6.916, 15.095], [0.98, 1.71, 17.134], [4.995, 0.946, 17.388], [3.798, 4.423, 16.726], [1.952, 8.505, 16.433], [6.944, 6.064, 16.18], [5.756, 9.29, 15.227], [2.888, 3.028, 20.172], [6.642, 2.928, 20.225], [4.663, 6.764, 19.312], [3.092, 10.503, 19.887], [0.872, 5.818, 19.034], [7.099, 9.969, 19.765], [4.493, 4.551, 23.498], [8.679, 4.654, 22.985], [9.508, 7.973, 21.827], [4.973, 0.32, 23.041], [5.124, 8.089, 22.717], [0.87, 0.858, 22.648]]}}, {"contact_face": "(310)", "contact_strains_percent": [4.4, -6.7], "area_angstrom2": 91.3, "formula": "Al24Eu29In27P54", "electron_barrier_eV": 0.85, "hole_barrier_eV": 1.38, "interface_energy_J_per_m2": -2.03, "rough_electron_barriers_at_the_semiconductors_upper_and_lower_faces_from_the_field_in_its_middle_eV": [0.61, 1.1], "k_mesh": [4, 2, 1], "largest_force_eV_per_angstrom": 0.101, "relaxation_settled": false, "thickest_mixed_layer_angstrom": 5.5, "contact_atoms": 29, "contact_atoms_over_3.6_angstrom_from_the_semiconductors": 1, "structure_from_the_learned_potential": {"lattice_angstrom": [[4.012, 5.692, 0.0], [-12.035, 5.692, 0.0], [-2.973, -1.188, 40.922]], "species": ["P", "Eu", "Eu", "Eu", "P", "P", "P", "Eu", "Eu", "Eu", "In", "In", "Eu", "Eu", "Eu", "P", "P", "In", "P", "P", "P", "P", "Al", "Al", "Al", "Al", "In", "In", "In", "In", "P", "P", "P", "P", "Al", "P", "Al", "P", "Al", "P", "Al", "P", "In", "In", "In", "In", "P", "P", "P", "P", "Al", "P", "Al", "P", "Al", "P", "Al", "P", "In", "In", "In", "In", "P", "P", "P", "P", "Al", "P", "Al", "P", "Al", "P", "Al", "P", "In", "In", "In", "In", "P", "P", "P", "P", "Al", "P", "Al", "P", "Al", "P", "Al", "P", "P", "P", "P", "P", "In", "In", "In", "In", "Al", "Al", "Al", "Al", "P", "P", "P", "P", "Eu", "In", "Eu", "P", "P", "P", "Eu", "Eu", "Eu", "Eu", "P", "Eu", "In", "Eu", "In", "Eu", "In", "Eu", "Eu", "Eu", "Eu", "Eu", "Eu", "Eu", "Eu", "Eu", "Eu", "Eu"], "cartesian_positions_angstrom": [[-4.799, 2.395, -17.256], [-3.808, 8.439, -16.562], [-9.812, 7.331, -16.337], [-0.801, 5.427, -15.908], [-0.483, 2.498, -15.476], [-6.926, 8.58, -15.234], [-3.625, 5.894, -15.195], [3.128, 5.234, -15.018], [-6.504, 5.674, -14.833], [-3.389, 3.012, -14.66], [-9.898, 5.092, -13.692], [0.892, 5.861, -12.516], [-3.787, 7.37, -12.544], [0.004, 2.452, -12.292], [-7.951, 7.916, -12.278], [-7.71, 4.661, -12.202], [-8.293, 10.773, -12.226], [-5.03, 3.546, -11.758], [-9.994, 7.036, -10.186], [-5.977, 7.047, -10.169], [-2.011, 1.487, -10.163], [-2.012, 6.982, -10.136], [-7.983, 5.642, -10.015], [-8.049, 11.467, -9.981], [0.048, 5.756, -9.912], [-4.12, 5.578, -9.87], [-9.986, 8.477, -8.093], [-6.023, 8.509, -8.084], [-2.062, 8.48, -8.056], [-2.009, 2.858, -8.03], [-8.02, 10.088, -8.037], [-8.032, 4.38, -8.018], [0.038, 4.362, -8.007], [-4.047, 4.332, -7.912], [-8.024, 5.692, -6.018], [-6.018, 6.986, -6.018], [-4.012, 5.692, -6.018], [-2.006, 6.986, -6.018], [-12.035, 5.692, -6.018], [-10.03, 6.986, -6.018], [0.0, 5.692, -6.018], [-2.006, 1.294, -6.018], [-6.018, 8.538, -4.012], [-6.018, 2.846, -4.012], [2.006, 2.846, -4.012], [-2.006, 2.846, -4.012], [-8.024, 4.398, -4.012], [-4.012, 4.398, -4.012], [-8.024, 10.09, -4.012], [0.0, 4.398, -4.012], [-8.024, 5.692, -2.006], [-6.018, 6.986, -2.006], [-4.012, 5.692, -2.006], [-2.006, 6.986, -2.006], [-12.035, 5.692, -2.006], [-10.03, 6.986, -2.006], [0.0, 5.692, -2.006], [-2.006, 1.294, -2.006], [-6.018, 8.538, 0.0], [-6.018, 2.846, 0.0], [2.006, 2.846, 0.0], [-2.006, 2.846, 0.0], [-8.024, 4.398, 0.0], [-4.012, 4.398, 0.0], [-8.024, 10.09, 0.0], [0.0, 4.398, 0.0], [-8.024, 5.692, 2.006], [-6.018, 6.986, 2.006], [-4.012, 5.692, 2.006], [-2.006, 6.986, 2.006], [-12.035, 5.692, 2.006], [-10.03, 6.986, 2.006], [0.0, 5.692, 2.006], [-2.006, 1.294, 2.006], [-6.018, 8.538, 4.012], [-6.018, 2.846, 4.012], [2.006, 2.846, 4.012], [-2.006, 2.846, 4.012], [-8.024, 4.398, 4.012], [-4.012, 4.398, 4.012], [-8.024, 10.09, 4.012], [0.0, 4.398, 4.012], [-8.024, 5.692, 6.018], [-6.018, 6.986, 6.018], [-4.012, 5.692, 6.018], [-2.006, 6.986, 6.018], [-12.035, 5.692, 6.018], [-10.03, 6.986, 6.018], [0.0, 5.692, 6.018], [-2.006, 1.294, 6.018], [-8.079, 10.015, 7.903], [-4.097, 4.32, 8.0], [0.031, 4.378, 8.022], [-7.94, 4.454, 8.068], [-5.959, 8.631, 7.957], [-2.006, 2.858, 8.019], [-10.07, 8.418, 8.092], [-2.064, 8.385, 8.172], [3.705, 5.541, 9.874], [-4.326, 5.738, 9.867], [-7.823, 5.886, 10.023], [0.134, 5.684, 10.004], [-5.989, 7.374, 10.132], [-2.038, 1.483, 10.163], [-10.07, 6.869, 10.192], [-2.088, 6.795, 10.292], [-2.28, 4.078, 11.669], [-9.178, 9.063, 11.798], [-6.12, 9.914, 11.8], [-5.061, 4.543, 12.0], [-7.253, 4.762, 12.11], [0.528, 4.549, 12.07], [0.044, 1.542, 12.627], [-3.958, 7.5, 12.619], [-0.356, 7.227, 13.047], [-8.351, 6.645, 14.311], [-6.933, 10.788, 14.608], [1.847, 4.572, 14.822], [-1.836, 2.92, 14.93], [-4.945, 4.641, 15.128], [-2.649, 7.43, 15.748], [-5.558, 9.006, 16.628], [0.5, 7.205, 16.861], [0.222, 1.146, 16.958], [-1.936, 4.808, 17.613], [1.5, 4.697, 19.17], [-1.736, 8.644, 18.863], [-8.088, 6.656, 19.059], [-1.735, 2.564, 20.968], [-4.446, 6.35, 20.868], [-6.932, 10.187, 20.905], [-0.825, 6.309, 22.778], [-3.301, 9.661, 22.802], [-10.008, 8.082, 22.688]]}, "structure_relaxed_in_r2scan": {"lattice_angstrom": [[4.012, 5.692, 0.0], [-12.035, 5.692, 0.0], [-3.336, -1.311, 38.562]], "species": ["P", "Eu", "Eu", "Eu", "P", "P", "P", "Eu", "Eu", "Eu", "In", "In", "Eu", "Eu", "Eu", "P", "P", "In", "P", "P", "P", "P", "Al", "Al", "Al", "Al", "In", "In", "In", "In", "P", "P", "P", "P", "Al", "P", "Al", "P", "Al", "P", "Al", "P", "In", "In", "In", "In", "P", "P", "P", "P", "Al", "P", "Al", "P", "Al", "P", "Al", "P", "In", "In", "In", "In", "P", "P", "P", "P", "Al", "P", "Al", "P", "Al", "P", "Al", "P", "In", "In", "In", "In", "P", "P", "P", "P", "Al", "P", "Al", "P", "Al", "P", "Al", "P", "P", "P", "P", "P", "In", "In", "In", "In", "Al", "Al", "Al", "Al", "P", "P", "P", "P", "Eu", "In", "Eu", "P", "P", "P", "Eu", "Eu", "Eu", "Eu", "P", "Eu", "In", "Eu", "In", "Eu", "In", "Eu", "Eu", "Eu", "Eu", "Eu", "Eu", "Eu", "Eu", "Eu", "Eu", "Eu"], "cartesian_positions_angstrom": [[-5.122, 2.944, -16.784], [-4.114, 8.326, -16.114], [-9.613, 7.158, -15.948], [-0.63, 5.865, -15.367], [-0.164, 2.803, -15.34], [-6.918, 8.226, -14.951], [-3.417, 5.905, -14.761], [3.301, 5.258, -14.996], [-6.229, 5.271, -14.708], [-3.082, 3.084, -14.514], [-9.855, 4.873, -13.591], [1.114, 5.811, -12.506], [-3.903, 7.454, -12.34], [0.096, 2.36, -12.243], [-7.931, 7.779, -12.22], [-7.623, 4.643, -12.145], [-8.248, 10.621, -12.182], [-4.997, 3.431, -11.828], [-9.986, 6.983, -10.184], [-5.983, 7.009, -10.146], [-1.953, 1.46, -10.148], [-2.012, 6.934, -10.164], [-7.971, 5.596, -9.972], [-8.031, 11.404, -9.96], [0.064, 5.721, -9.98], [-4.125, 5.446, -9.93], [-10.005, 8.477, -8.108], [-6.014, 8.494, -8.088], [-2.04, 8.429, -8.095], [-1.993, 2.869, -8.037], [-8.018, 10.064, -8.008], [-8.014, 4.345, -7.987], [0.045, 4.386, -8.013], [-4.05, 4.31, -7.899], [-8.024, 5.692, -6.018], [-6.018, 6.986, -6.018], [-4.012, 5.692, -6.018], [-2.006, 6.986, -6.018], [-12.035, 5.692, -6.018], [-10.03, 6.986, -6.018], [0.0, 5.692, -6.018], [-2.006, 1.294, -6.018], [-6.018, 8.538, -4.012], [-6.018, 2.846, -4.012], [2.006, 2.846, -4.012], [-2.006, 2.846, -4.012], [-8.024, 4.398, -4.012], [-4.012, 4.398, -4.012], [-8.024, 10.09, -4.012], [0.0, 4.398, -4.012], [-8.024, 5.692, -2.006], [-6.018, 6.986, -2.006], [-4.012, 5.692, -2.006], [-2.006, 6.986, -2.006], [-12.035, 5.692, -2.006], [-10.03, 6.986, -2.006], [0.0, 5.692, -2.006], [-2.006, 1.294, -2.006], [-6.018, 8.538, 0.0], [-6.018, 2.846, 0.0], [2.006, 2.846, 0.0], [-2.006, 2.846, 0.0], [-8.024, 4.398, 0.0], [-4.012, 4.398, 0.0], [-8.024, 10.09, 0.0], [0.0, 4.398, 0.0], [-8.024, 5.692, 2.006], [-6.018, 6.986, 2.006], [-4.012, 5.692, 2.006], [-2.006, 6.986, 2.006], [-12.035, 5.692, 2.006], [-10.03, 6.986, 2.006], [0.0, 5.692, 2.006], [-2.006, 1.294, 2.006], [-6.018, 8.538, 4.012], [-6.018, 2.846, 4.012], [2.006, 2.846, 4.012], [-2.006, 2.846, 4.012], [-8.024, 4.398, 4.012], [-4.012, 4.398, 4.012], [-8.024, 10.09, 4.012], [0.0, 4.398, 4.012], [-8.024, 5.692, 6.018], [-6.018, 6.986, 6.018], [-4.012, 5.692, 6.018], [-2.006, 6.986, 6.018], [-12.035, 5.692, 6.018], [-10.03, 6.986, 6.018], [0.0, 5.692, 6.018], [-2.006, 1.294, 6.018], [-8.092, 10.054, 7.937], [-4.102, 4.311, 7.948], [0.036, 4.385, 8.024], [-7.961, 4.441, 8.06], [-5.994, 8.623, 7.981], [-2.005, 2.859, 8.048], [-10.063, 8.421, 8.1], [-2.07, 8.383, 8.176], [3.732, 5.629, 9.901], [-4.321, 5.693, 9.819], [-7.857, 5.842, 10.022], [0.124, 5.678, 10.016], [-6.02, 7.328, 10.144], [-2.061, 1.533, 10.224], [-10.075, 6.885, 10.226], [-2.105, 6.76, 10.26], [-2.293, 4.146, 11.782], [-9.188, 9.174, 11.72], [-6.141, 9.921, 11.769], [-5.065, 4.415, 11.805], [-7.261, 4.633, 12.063], [0.51, 4.57, 12.103], [0.063, 1.698, 12.588], [-4.022, 7.455, 12.477], [-0.44, 7.198, 12.947], [-8.251, 6.802, 13.957], [-6.816, 11.055, 14.366], [2.206, 4.758, 14.745], [-2.045, 2.835, 14.849], [-5.197, 4.639, 14.712], [-2.938, 6.989, 15.511], [-5.597, 9.03, 16.108], [1.303, 7.142, 17.261], [0.68, 1.41, 16.679], [-1.145, 4.809, 17.251], [2.477, 4.579, 18.779], [-1.485, 8.694, 17.844], [-7.812, 6.345, 18.089], [-2.309, 2.748, 20.365], [-4.209, 6.375, 18.983], [-6.201, 9.3, 20.011], [-0.952, 6.205, 20.808], [-2.715, 9.585, 20.945], [-10.534, 7.417, 20.647]]}}], "notes_on_the_results": {"notes": ["in cells 1 and 2 the two interfaces together are rich in the semiconductor's anions, as the search could choose among a face's endings and add atoms; a real contact with fewer to draw on could have another barrier", "the relaxation of cells 1 and 3 stopped before it had settled, so those values aren't a fully relaxed interface's", "in all of its cells the two crystals have mixed, so the interface isn't abrupt: the barrier there is that of the mixed layer found, and not of the contact's own crystal and face, and the interface energy includes the heat of that reaction, as far as this thin cell and short search let it go", "the search could add or remove atoms at the chemical potentials given, as if from a reservoir, and the interface energy includes what that gained; had the two crystals been their only source, with pure elements left over or the alloy's proportions shifted, the same cells would give −1.94 J/m², or less if those elements reacted in turn", "in cells 1, 2 and 3 the thin contact has sheared, changed its structure or lost its order, as most atoms in its middle have left its crystal's sites, and the interface energy includes what that gained", "the learned potential has this contact's own cell up to 8% from r²SCAN's, so its choice of cells, and the strain energy that the interface energy rests on, are less sure"]}, "run_times": ["structure search with the learned potential PET-MAD, 3 runs (134 to 165 atoms): 608 to 944 s each on 16 vCPUs (AMD EPYC).", "r²SCAN relaxation in our DFT code, 3 runs (134 to 165 atoms): 3,228 to 5,317 s each on 16 vCPUs (AMD EPYC, Intel Xeon).", "r²SCAN single point in our DFT code (165 atoms): 3,127 s on 60 vCPUs (Intel Xeon).", "r²SCAN single point in our DFT code, 2 runs (134 to 135 atoms): 434 to 546 s each on 16 vCPUs (AMD EPYC)."]}